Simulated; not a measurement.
{"formula": "V12Pt3Ga", "space_group": "Pmmm", "property": "relaxed structure and formation energy", "method": {"name": "r²SCAN", "program": "dft", "known_error": "On magnetic metals in our tests, it missed measured formation enthalpies by 0.08 eV per atom and volumes by 2% on average. Its competing phases and elements may have used any of our builds. Put on one zero, their energies agreed within 0.13 meV per atom in nine of ten, but about one magnetic run in fifty ended in another state."}, "notes": ["A learned potential took the relaxation's first steps, and DFT finished it. No distortion of lower symmetry was looked for, except any that an order of spins or orbitals brings, so the crystal may be unstable against one.", "The values with spin–orbit coupling rest on a further run, with no atom moved and the spins started along c. All the others leave it out.", "The hull is built from a list of measured and predicted phases of these elements, in the same method. Most of those were relaxed by a learned potential and then loosely by DFT, which in a few left the potential's cell as it was.", "In our tests the cohesive energies of 22 transition metals missed by 0.4 eV per atom on average, and a compound carries its elements' errors in proportion.", "The states at the Fermi level are averaged over about 0.1 eV.", "A label such as V1 counts that element's sites, in the structure's order.", "The formation energy is relative to bcc V, fcc Pt and α-Ga.", "Our list of phases has no other structure of this formula, so none was compared."], "caution": "Some of these results are doubtful; see the notes after them.", "values": {"formation_energy_eV_per_atom": -0.442, "energy_above_hull_meV_per_atom": 0, "cohesive_energy_eV_per_atom": 5.19, "band_gap_eV": 0.0, "states_at_fermi_level_per_eV_per_atom": 0.94, "unenhanced_sommerfeld_coefficient_mJ_per_K2_per_mol_of_atoms": 2.22, "density_g_per_cm3": 9.59, "volume_Å3_per_atom": 13.7, "magnetic_order": "antiferromagnetic", "kind_of_order_is_decided_in_this_method": true, "net_moment_μB_per_formula_unit": 0.0, "formation_energy_with_spin_orbit_eV_per_atom": -0.45, "band_gap_with_spin_orbit_eV": 0.0, "states_at_fermi_level_with_spin_orbit_per_eV_per_atom": 0.95, "dimensions_of_bonding": 3, "is_polar": false, "nearest_neighbours_Å": {"V–V": 2.34, "V–Ga": 2.66, "V–Pt": 2.66}, "neighbours": {"V1 and V3": "10 V (2 at 2.34 to 2.40 and 8 at 2.92 to 2.95 Å) and 4 Pt at 2.66 to 2.68 Å", "V2 and V4": "10 V (2 at 2.39 to 2.47 and 8 at 2.91 to 2.95 Å), 2 Ga at 2.68 to 2.69 Å and 2 Pt at 2.67 to 2.69 Å", "V5": "10 V (2 at 2.39 to 2.40 and 8 at 2.91 to 2.95 Å), 1 Ga at 2.66 Å and 3 Pt (2 at 2.67 and 1 at 2.70 Å)", "Pt1 and Pt2": "12 V at 2.66 to 2.70 Å [icosahedron]", "Ga": "12 V (4 at 2.66, 4 at 2.68 and 4 at 2.69 Å) [icosahedron]"}, "lowest_mixture_of_other_formulas": [{"formula": "V3Pt", "space_group": "Pm-3n", "share_of_atoms": 0.75, "formation_energy_eV_per_atom": -0.492, "structure_is_from": "the Materials Project"}, {"formula": "V3Ga", "space_group": "Fm-3m", "share_of_atoms": 0.25, "formation_energy_eV_per_atom": -0.278, "structure_is_from": "our own calculations"}], "energy_above_that_mixture_meV_per_atom": -4}, "structure": {"cell": {"a": 4.78, "b": 4.788, "c": 9.581}, "sites": [["V", "2i", 0.2506, 0, 0], ["V", "2j", 0.25, 0, 0.5], ["V", "2r", 0, 0.5, 0.122], ["V", "2r", 0, 0.5, 0.371], ["V", "4v", 0.5, 0.2493, 0.2519], ["Pt", "1f", 0.5, 0.5, 0], ["Pt", "2q", 0, 0, 0.2484], ["Ga", "1h", 0.5, 0.5, 0.5]], "relaxed_in": "r²SCAN", "before_relaxation": {"source": "a guess, made by putting other elements into another crystal's structure, and relaxing or resizing it with learned potentials", "space_group": "Pmmm", "cell": {"a": 4.775, "b": 4.782, "c": 9.556}, "sites": [["V", "2i", 0.2502, 0, 0], ["V", "2j", 0.2491, 0, 0.5], ["V", "2r", 0, 0.5, 0.124], ["V", "2r", 0, 0.5, 0.3736], ["V", "4v", 0.5, 0.2499, 0.2515], ["Pt", "1f", 0.5, 0.5, 0], ["Pt", "2q", 0, 0, 0.2499], ["Ga", "1h", 0.5, 0.5, 0.5]]}}, "notes_on_the_results": {"notes": ["The relaxed crystal is itself among the listed phases, one built by analogy with a form of V₁₂GaSn₃.", "DFT often gives a metal weak moments that the real one lacks, so this one's may not be real.", "In its magnetic order, a distortion shifts atoms by up to 0.01 Å, which is averaged out in the structure that is given."]}, "run_times": {"relaxation_and_ground_state": ["The learned potential PET-OMat, first guess at the structure, which DFT may not use (16 atoms): 13 s on 4 vCPUs (Intel Xeon).", "r²SCAN single point, 3 runs (16 atoms): from 8 s (144 k-points, light settings) to 24 s (48 k-points, spin-polarised) on 4 vCPUs (AMD EPYC), summing to 42 s.", "r²SCAN single point, 42 runs: from 10 s (16 atoms, 144 k-points, spin-polarised, light settings) to 3.3 min (32 atoms, 72 k-points, spin-polarised, light settings) on 16 vCPUs, summing to 36 min.", "r²SCAN relaxation, 3 runs (16 atoms, 180 k-points): from 14 s (5 steps) to 2.1 min (spin-polarised, 6 steps) on 16 vCPUs (AMD EPYC), summing to 2.7 min.", "r²SCAN single point (16 atoms, 48 k-points, spin-polarised): 64 s on 4 vCPUs (AMD EPYC).", "r²SCAN single point with band energies (16 atoms, 432 k-points, bands at 499 k-points, spin-polarised): 4.4 min on 16 vCPUs (AMD EPYC).", "r²SCAN single point with density of states (16 atoms, 96 k-points, 768-point k-mesh for the density of states, spin-polarised): 88 s on 16 vCPUs (AMD EPYC).", "r²SCAN+SOC single point with density of states (16 atoms, 96 k-points, 768-point k-mesh for the density of states): 7.9 min on 16 vCPUs (AMD EPYC).", "Together these used 14 vCPU-hours."]}}